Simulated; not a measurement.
{"formula": "Ba3Ni4Ga2", "space_group": "C2/m", "property": "orbital make-up of the electronic states", "method": {"name": "r²SCAN, with Löwdin's projections of the states", "program": "our DFT code", "known_error": "In our tests on 61 crystals, our DFT code and VASP agreed within 0.05 eV on a centre and 1 point on a share nine times in ten, but another choice of orbitals often changes a share by 10 to 60% of itself, and typically moves a centre by 0.1 eV, or by 0.3 for an early metal's d and 0.7 for a metal's p."}, "notes": ["Our DFT code projects the states on free atoms' orbitals, made orthogonal by Löwdin's method, and our own script averages over energy, so counts and shares are approximate.", "A shell's centre is the mean energy of the middle 80% of its filled states, over all its element's atoms, and its marks are the means around their 10% and 90% points. Its count includes its share of the bonds, so a formally empty shell has one too.", "Energies are from the Fermi level, and states are counted down to −12 eV, or −17 for Ba 5p, Ga 4s and Ga 4p. A shell may have gaps between its marks, so its centre is a mean and needn't be a level. Weight in a distant band can pull a mark far out, and the centre too.", "Densities of states are of both spins, and are converged to about 5%, except beside narrow peaks and in dips. Those at the Fermi level are averaged over about 0.1 eV, so beside a steep edge they take in its tail.", "The rest of the states lies in shells that aren't named, such as most elements' outer s, or in no orbital, as between the atoms. Most metals' empty p shells aren't projected on, so their neighbours' counts and shares take in part of that weight.", "The empty d shell of Ba is projected on for the shares, and not for the counts.", "The d shell of Ba is wide enough to take in part of the neighbours' states, so its weight at the Fermi level can be too high.", "These states are calculated without spin–orbit coupling, which would split Ba 5p."], "structure": {"cell": {"a": 11.409, "b": 4.215, "c": 8.889, "beta": 100.45}, "sites": [["Ba", "2a", 0, 0, 0], ["Ba", "4i", 0.3843, 0, 0.611], ["Ni", "4i", 0.1158, 0, 0.684], ["Ni", "4i", 0.2536, 0, 0.9234], ["Ga", "4i", 0.3138, 0, 0.1997]], "relaxed_in": "r²SCAN", "starting_structure": "a calculated one from the Open Quantum Materials Database"}, "values": {"filled_shells": {"Ba 5p": {"electrons_per_atom": 6.0, "centre_eV": -13.91, "lower_mark_eV": -14.3, "upper_mark_eV": -13.5}, "Ni 3d": {"electrons_per_atom": 9.0, "centre_eV": -1.59, "lower_mark_eV": -2.7, "upper_mark_eV": -0.8}, "Ga 4s": {"electrons_per_atom": 1.5, "centre_eV": -6.67, "lower_mark_eV": -7.9, "upper_mark_eV": -2.6}, "Ga 4p": {"electrons_per_atom": 2.9, "centre_eV": -2.5, "lower_mark_eV": -5.3, "upper_mark_eV": -0.4}}, "states_at_the_fermi_level_per_eV_per_atom": 0.64, "mean_states_per_eV_per_atom_in_ranges_from_the_fermi_level": {"−1.5 to 0 eV": 1.59, "−0.3 to 0 eV": 0.63, "0 to 0.3 eV": 0.66, "0 to 1.5 eV": 0.71}, "shares_at_the_fermi_level_percent": {"Ni 3d": 36, "Ba 5d": 28, "Ga 4p": 22, "Ga 4s": 2, "the rest": 13}, "states_at_the_fermi_level_per_eV_per_atom_of_its_element": {"Ba 5d": 0.53, "Ni 3d": 0.51, "Ga 4s": 0.051, "Ga 4p": 0.64}}, "ground_state": {"method": "r²SCAN", "program": "our DFT code", "energy_above_hull_meV_per_atom": 69, "magnetic_order": "none"}, "notes_on_the_results": {"notes": ["Within 1.5 eV of the Fermi level the density of states, per eV and atom and averaged over about 0.1 eV, is highest (3.09) at −1.45 eV. It stays above half of that from −2.23 to −0.78 eV, which reaches beyond those 1.5 eV. Within 1.5 eV of the Fermi level it is lowest (0.62) at +0.55 eV."]}, "run_times": {"this_property": ["Our DFT code, r²SCAN single point with density of states, 2 runs (9 atoms, 324 k-points, 2,312-point k-mesh for the density of states): 53 to 56 s each on 16 vCPUs (AMD EPYC).", "Of these, the runs added for the analysis of the shells (methods run: r²SCAN) used 14 vCPU-minutes.", "Of these, the runs added for the analysis of the Fermi level (methods run: r²SCAN) used 15 vCPU-minutes.", "A calculation may also rest on runs that weren't added for it."]}}